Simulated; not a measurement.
{"formula": "CuBS1.5Se0.5", "space_group": "I-42d", "property": "random alloy", "of": {"alloy": "CuB(S1-xSex)2", "x": 0.25}, "method": {"name": "r²SCAN on a special quasirandom cell of 128 atoms, at 0 K and without the entropy of mixing; the gap is HSE06's without spin–orbit coupling, self-consistent on one k-point, plus what a dense mesh adds in the end members, and with degenerate band edges averaged", "program": "The DFT code, and icet 4.0 for the arrangement", "known_error": "In our tests on 14 alloys of tetrahedral semiconductors, the gap (with spin–orbit coupling, where that was calculated) was on average 0.2 eV narrower than the measured one (mostly at low temperature); outside the nitrides the bowing was on average 0.1 eV off, and usually too small; and six alloys' interaction parameters lay on average 0.03 eV from those fitted to phase diagrams, usually above."}, "notes": ["A point with no name holds a band edge of an end member, and in the alloy may lie on a valley's slope.", "The distances are means over each shared site's 2 nearest atoms.", "Coordinates of k are in the reciprocal axes of the conventional cell."], "structure": {"cell": {"a": 5.065, "c": 9.186}, "sites": [["Cu", "4a", 0, 0, 0], ["B", "4b", 0, 0, 0.5], [{"S": 0.75, "Se": 0.25}, "8d", 0.3015, 0.25, 0.125]], "relaxed_in": "r²SCAN", "starting_structure": "one between the relaxed CuBS2 and CuBSe2, both begun in the structure of CuBS2, which is a calculated one from the Materials Project"}, "values": {"band_gap_eV": 2.54, "band_gap_with_spin_orbit_eV": 2.53, "gap_type": "direct", "valence_top_at": "Γ", "conduction_bottom_at": "Γ", "gaps_to_the_conduction_edge_at_other_points_eV": {"near k = (0.23, 0, 1)": 2.84}, "bowing_at_this_x_eV": 0.68, "end_members_gaps_in_this_structure_eV": {"CuBS2": 2.76, "CuBSe2": 2.39}, "mixing_energy_meV_per_atom": 10.1, "interaction_parameter_eV_per_shared_site": 0.108, "formation_energy_eV_per_atom": -0.371, "density_g_per_cm3": 4.56, "volume_Å3_per_atom": 14.73, "volume_above_vegards_law_percent": 0.0, "mean_nearest_neighbour_distances_Å": {"B–S": 1.95, "B–Se": 2.07}}, "ground_state": {"method": "r²SCAN", "program": "dft", "energy_above_hull_meV_per_atom": 24}, "notes_on_the_results": {"notes": ["Among measured and predicted phases the hull is of CuBS2 (I-42d), Cu3BSe4 (I-42m) and BS (C2/m), and lies 14 meV per atom below the end members in this structure, from which the mixing energy is taken.", "The structure is the supercell's average, in CuBS2's symmetry, and the atoms lie up to 0.19 Å from its sites. A learned potential took the relaxation's first steps, and DFT finished it.", "The formation energy is relative to fcc Cu, α-rhombohedral B, orthorhombic S₈ and trigonal Se."]}, "run_times": {"this_property": ["r²SCAN single point, 2 runs (8 atoms): 6 s (75 k-points, spin-polarised) and 7 s (400 k-points) on 4 vCPUs (AMD EPYC).", "r²SCAN relaxation (8 atoms, 75 k-points, 5 steps): 6 s on 4 vCPUs (AMD EPYC).", "r²SCAN single point with band energies, 2 runs (8 atoms, 75 k-points): 5 s (bands at 3 k-points) and 8 s (bands at 61 k-points) on 4 vCPUs (AMD EPYC).", "The learned potential PET-MAD, first guess at the structure, which DFT may not use (8 atoms): 13 s on 4 vCPUs (AMD EPYC).", "r²SCAN single point, 4 runs (8 atoms): from 7 s (128 k-points) to 11 s (288 k-points) on 4 vCPUs (AMD EPYC), summing to 37 s.", "r²SCAN relaxation (8 atoms, 75 k-points, 5 steps): 10 s on 4 vCPUs (AMD EPYC).", "r²SCAN relaxation (128 atoms, 2×2×2 k-mesh, 4 steps): 1.7 min on 16 vCPUs (AMD EPYC).", "r²SCAN single point with band energies, 4 runs (8 atoms): from 5 s (16 k-points, bands at 4 k-points) to 10 s (75 k-points, bands at 61 k-points) on 4 vCPUs (AMD EPYC), summing to 30 s.", "r²SCAN single point with band energies (128 atoms, 1 k-point, bands at 5 k-points): 52 s on 16 vCPUs (AMD EPYC).", "The learned potential PET-MAD, relaxations of the shaken end members, with the choice of their supercell (128 atoms): 48 s on 4 vCPUs (AMD EPYC).", "HSE06 single point with band energies, 4 runs (8 atoms, bands at 4 k-points): from 11 s (16 k-points) to 21 s (75 k-points) on 16 vCPUs (AMD EPYC), summing to 63 s.", "icet and the learned potential PET-MAD, search for a special quasirandom structure, and its relaxation to start DFT from (128 atoms): 95 s on 4 vCPUs (AMD EPYC).", "r²SCAN+SOC single point with band energies, 2 runs (8 atoms, 16 k-points, bands at 4 k-points): 8 to 13 s each on 4 vCPUs (AMD EPYC).", "HSE06 single point with unfolded bands (128 atoms, 1 k-point, bands at 2 k-points): 23 min on 32 vCPUs (AMD EPYC).", "Together these used 13 vCPU-hours.", "Its runs, timed or not, include those on its pure end members."]}}